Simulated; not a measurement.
{"formula": "NaMnBr3", "space_group": "R-3", "property": "band gap", "method": {"name": "HSE06, without phonons or spin–orbit coupling", "program": "dft"}, "notes": ["Whether the gap is direct is judged in the zone of the magnetic cell, which is twice as large as the crystal's primitive cell and folds its bands.", "Excitations within a partly filled d shell can absorb light far below this gap.", "The remaining notes are on the crystal's structure and ground state.", "r²SCAN+U+rVV10 can choose the wrong magnetic order, or give one to a crystal that really has none."], "values": {"band_gap_eV": 4.74, "gap_type": "indirect, but nearly direct", "least_direct_gap_eV": 4.76, "sizes_of_the_largest_moments_within_atomic_spheres_μB": {"Mn": 4.56}}, "structure": {"cell": {"a": 6.927, "c": 19.562}, "sites": [["Na", "6c", 0, 0, 0.1496], ["Mn", "6c", 0, 0, 0.3386], ["Br", "18f", 0.008, 0.3653, 0.9216]], "relaxed_in": "r²SCAN+U+rVV10 (U = 1.7 eV on Mn)", "starting_structure": "a calculated one, made by putting other elements into a structure from the Materials Project or the Crystallography Open Database and relaxing it with the learned potential PET-OMat"}, "ground_state": {"method": "r²SCAN+U+rVV10", "program": "dft", "energy_above_hull_meV_per_atom": 23, "band_gap_eV": 4.12, "magnetic_order": "antiferromagnetic"}, "notes_on_the_results": {"on_the_method": {"known_error": "We have no test on such salts of divalent manganese, and in our tests on ten ionic halides without moments, to which it gave 4 to 6 eV, HSE06 was 1.1 to 2.6 eV narrower than the measured band gap."}}, "run_times": {"this_property": ["HSE06 single point with band energies (20 atoms, 16 k-points, bands at 5 k-points, spin-polarised): 2.1 min on 16 vCPUs (Intel Xeon)."]}}